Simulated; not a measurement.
{"formula": "C6H5CuOS", "space_group": "P2_12_12_1", "property": "Bader charges", "method": {"name": "r²SCAN+rVV10, with Bader's analysis of the density", "program": "our DFT code", "known_error": "In our tests on over 100 crystals, our DFT code's and VASP's mean charges of an element differed by 0.01 e in the median, and by about 0.3 e at most, in perchlorates, where our DFT code's match a calculation with all the electrons."}, "notes": ["Sites are numbered by element in the order of the structure's list, and are given only where an element's atoms differ by 0.05 e or more.", "A Bader charge is not an oxidation state: in a salt it's usually smaller, and in an alloy it also counts how the atoms share the space.", "Our own script averages the atoms' charges, and gives any maximum of the density on a bond between two like atoms of a non-metal or metalloid to those atoms.", "The remaining notes are on the crystal's structure and ground state.", "r²SCAN+rVV10 puts Cu's and Ag's filled d levels too high, so such a compound's gap is typically 0.6 to 1.1 eV too narrow, and can close."], "caution": "The crystal's structure or ground state is in some doubt; see the notes after the results.", "values": {"mean_charges_e": {"Cu": 0.48, "H": 0.18, "C": 0.05, "O": -1.25, "S": -0.42}, "charges_of_unlike_sites_e": {"H1": 0.09, "H2": 0.05, "H3": 0.05, "H4": 0.06, "H5": 0.65, "C1": -0.01, "C2": -0.01, "C3": 0.0, "C4": -0.02, "C5": 0.48, "C6": -0.15}, "mean_basin_volumes_Å3": {"Cu": 16.3, "H": 5.3, "C": 10.2, "O": 15.9, "S": 21.4}}, "structure": {"cell": {"a": 3.946, "b": 5.084, "c": 28.262}, "sites": [["Cu", "4a", 0.204, -0.1086, 0.264], ["H", "4a", 0.0515, 0.1972, 0.955], ["H", "4a", 0.0774, 1.0635, 0.87], ["H", "4a", 0.0279, 0.2694, 0.3322], ["H", "4a", 0.0474, 0.1352, 0.4168], ["H", "4a", 0.0641, 0.2109, 0.5023], ["C", "4a", 0.0871, 0.8114, 0.0938], ["C", "4a", 0.1001, 0.8862, 0.141], ["C", "4a", 0.0594, 0.7388, 0.6195], ["C", "4a", 0.0735, 0.8122, 0.5723], ["C", "4a", 0.2498, -0.0378, 0.0597], ["C", "4a", 0.276, 0.1127, 0.154], ["O", "4a", 0.2712, 0.1082, 0.5124], ["S", "4a", 0.2114, 0.7721, 0.7136]], "relaxed_in": "r²SCAN+rVV10", "starting_structure": "a measured one from the Crystallography Open Database"}, "ground_state": {"method": "r²SCAN+rVV10", "program": "our DFT code", "energy_above_hull_meV_per_atom": 207, "magnetic_order": "none"}, "notes_on_the_results": {"notes": ["The remaining notes are on the crystal's structure and ground state.", "The crystal's relaxation moved far from the starting structure."]}, "run_times": {"this_property": ["Our DFT code, r²SCAN+rVV10 single point with Bader charges (56 atoms, 70 k-points): 58 s on 16 vCPUs (AMD EPYC)."]}}